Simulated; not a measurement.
{"formula": "HfPd8Zn2", "space_group": "C2/m", "property": "plasma frequency and Fermi velocity", "method": {"name": "r²SCAN", "program": "The DFT code and BoltzTraP2 26.3.1", "known_error": "In our tests on 28 metals, its plasma frequencies missed the measured ones by 13% in the median and were mostly too high, most of all in the magnets Fe and FeSn, at 1.7 and 2.6 times the measured."}, "notes": ["BoltzTraP2 interpolated the bands from 2646 irreducible k-points. The sums over the Fermi surface are at 300 K, without spin–orbit coupling. The plasma frequency is Drude's, unscreened. All electrons are taken to have one mean free path λ, which isn't calculated. Correlations that make electrons heavier are left out."], "values": {"plasma_frequency_eV": 3.33, "rms_fermi_velocity_1e5_m_per_s": 3.32, "resistivity_times_mean_free_path_1e-16_ohm_m2": 18.4, "lowest_plasma_frequency_eV": 2.75, "highest_plasma_frequency_eV": 3.99, "resistivity_times_mean_free_path_along_best_axis_1e-16_ohm_m2": 15.5, "resistivity_times_mean_free_path_along_worst_axis_1e-16_ohm_m2": 21.4}, "structure": {"cell": {"a": 13.881, "b": 4.025, "c": 6.221, "beta": 107.86}, "sites": [["Hf", "2a", 0, 0, 0], ["Pd", "4i", 0.0998, 0, 0.463], ["Pd", "4i", 0.1813, 0, 0.9241], ["Pd", "4i", 0.3568, 0, 0.801], ["Pd", "4i", 0.4566, 0, 0.2719], ["Zn", "4i", 0.2776, 0, 0.3521]], "relaxed_in": "r²SCAN", "starting_structure": "a calculated one from the Alexandria database"}, "ground_state": {"method": "r²SCAN", "program": "dft", "energy_above_hull_meV_per_atom": 57, "magnetic_order": "none"}, "notes_on_the_results": {"notes": ["The plasma frequency is 3.99 eV at 2° from the normal to the bc plane, 3.13 at 2° from c and 2.75 along b, with a root mean square of 3.33. On their own k-mesh, these sums have 0.58 states per eV and atom at the Fermi level.", "The resistivity times λ is 15.5 × 10⁻¹⁶ Ω m² at 9° from the normal to the bc plane, 19.4 at 9° from c and 21.4 along b, with a harmonic mean of 18.4."]}, "run_times": {"this_property": ["r²SCAN single point with band energies, 10 runs (11 atoms, 315 k-points): from 18 s to 39 s (both of those: bands at 882 k-points) on 16 vCPUs, summing to 5.4 min.", "BoltzTraP2, band interpolation and Boltzmann transport, 4 runs (11 atoms, 6 bands): from 3 s (128 irreducible k-points) to 31 s (2,646 irreducible k-points) on 4 vCPUs (AMD EPYC), summing to 44 s.", "Together these used 89 vCPU-minutes."]}}